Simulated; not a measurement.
{"film": "amorphous Ga–Zn oxide (Ga:Zn = 1:1)", "defect": "one H in an oxygen vacancy", "method": "Plane-wave PAW DFT in VASP 6.6.1, with the potentials In_d, Ga_d_GW, Zn, O and H, at 450 eV, in a periodic amorphous cell of about 72 metal atoms, made self-consistent at the one k-point (¼, ¼, ¼). Each run begins with a rough one in PBEsol, which in a charged cell gives a BRMIX warning, as it starts from neutral atoms. Every run is a single point at a structure that r²SCAN relaxed in our DFT code, in a cell that a learned potential had quenched. A defect's structure is a minimum from a search about one site. It needn't be the lowest there, nor its charge the stable one. The cell has one defect for about 100 O, and a uniform background cancels any charge. Its O are matched to the perfect film's by the least movement, which also names any vacant site, and a distance from the defect is from the nearest of that site and its H. r²SCAN and LAK are meta-GGAs, and HSE06 is a screened hybrid. A shift is a core electron's binding energy, as XPS sees it, less its element's mean in the perfect cell. An initial-state shift has no hole, and is that of the depth of r²SCAN's 1s level, for the metals too. A shift with the hole comes from the cost in total energy of taking an electron from one atom's O 1s, In 3d, Ga 2p or Zn 2p shell and out of the cell, while the valence electrons relax, without spin, and the atoms and the other core electrons are held. That cost less the 1s level's depth is set against its mean over eight O, or two atoms of that metal, drawn at random from the perfect cell, and the difference is added to the initial-state shift. A defect's cell is aligned with the perfect one on the levels of the half of the atoms that lie furthest from the defect. The atoms described are any hydroxyl's O, the nearest metal to any H on metal and, where electrons are trapped, the nearby metal or pair of metals whose spheres gain most s electrons in r²SCAN. Beside an H, those must also match the metals that hold the electrons in our DFT code. If that leaves no O or no metal, the most changed one is added, which is that within 4 Å whose 1s level the defect moves most, up or down. In, Ga and Zn count as bonded to O within 2.65, 2.35 and 2.5 Å, and to H within 2.45, 2.2 and 2.25, and H to O within 1.3.", "film's_making": "The film is modelled by 8 cubic, periodic and stoichiometric cells of 162 atoms, with no surface and no hydrogen of their own. A learned potential cooled each from a melt, at 10 K/ps from 1,900 to 700 K, at no pressure. r²SCAN relaxed the cells to zero pressure, though a cube keeps a shear stress of about 1 GPa, and aged them: it put a vacancy (neutral, and +2) or a proton at each O, or a hydride beside each metal atom, relaxed, undid that and relaxed again, and kept any form that was over 0.04 eV lower with no O–O or metal–metal bond. A wider search can still find lower ones. A sputtered or ALD film isn't made so, and its structure may differ.", "known_errors": "An initial-state shift can have the wrong sign beside a defect: in our first 450 or so defects, r²SCAN's hole added 0.4 to 1.0 eV at a hydroxyl, and took 0.3 to 1.0 eV from a metal with trapped electrons, 0.2 ± 0.1 from a hydride's metal and 0.1 ± 0.2 from an O beside a vacancy. Beside a charged defect that was alone, with no free carriers, the shifts would be roughly 0.2 eV higher for each positive charge and lower for each negative one, which can be 100% of them, and that isn't added. The few drawn atoms leave the zero of the shifts with a hole unsure by about 0.04 eV, or 8% of a shift of 0.5 eV. In five defects' cells, a cutoff of 600 eV or four k-points moved r²SCAN's shifts by at most 0.01 eV, or 2% of their mean size. Between gases, such shifts were within about 5% of those of PySCF with all electrons, though each metal had only two or three gases. No larger cell was tried, and no second code has repeated a film.", "lab_check": "Against hydroxyls' measured O 1s shifts in eight crystalline hydroxides and oxyhydroxides, r²SCAN's were 14% (0.16 eV) off on average, mostly too small, which passes our bar of 25%. LAK's and HSE06's were 12% off. In amorphous InGaZnO₄, ZnGa₂O₄ and ZnAl₂O₄, seven separations of O 1s from a metal's line, less the same in that metal's own oxide, were 92% (0.23 eV) off in r²SCAN, which misses that bar, though the sources themselves scatter by 0.1 to 0.3 eV. The shifts of metal–metal bonds in GaSe and InSe had the right sign and were 33% too small, but are too few for a test. No shift at a vacancy or a hydride was checked.", "series": "XPS shifts: single H atoms in oxygen vacancies in amorphous Ga–Zn oxide (Ga:Zn = 1:1)", "cell": {"name": "cell 8, site 152", "atoms_with_no_defect": "Ga36 Zn36 O90", "side_Å": 12.65, "film's_density_g/cm³": 5.17}, "charge": "−1", "hydrogen_is": "H on metal", "metals_about_the_vacant_site_in_the_perfect_film": "Ga2Zn", "atoms_within_4_Å_of_the_defect_or_described_below,_by_their_numbers_in_this_cell,_xyz_in_Å": "the vacant site: 0.41 -0.31 0.65; H 161: 0.00 0.00 0.00; Ga 19: 0.98 -0.64 -1.06; Ga 28: -0.83 0.03 1.98; Zn 66: 1.39 0.15 2.74; Zn 63: -1.83 -0.17 -1.74; O 94: -0.26 -1.09 -2.39; O 148: 2.86 0.45 1.55; O 125: 1.92 -2.15 -0.69; O 82: 2.20 0.69 -1.56; O 119: -2.40 -0.67 1.47; Zn 52: 2.58 1.68 0.08; O 115: -1.28 1.88 1.96; O 103: -2.33 1.60 -1.31; O 126: 1.12 2.93 0.47; O 124: -0.45 -3.30 -0.14; Ga 17: 1.27 -3.57 0.45; O 80: 2.06 -3.03 2.06; Ga 12: 0.25 2.91 2.08; O 158: -2.76 -1.93 -1.28; Zn 68: -1.10 2.90 -1.88; Ga 31: -3.06 -2.11 0.51; Zn 56: -1.25 -3.07 -1.86; O 99: 1.24 2.18 3.43; O 77: 1.53 -1.07 4.37", "about_this_form": ["Its H is bonded as at charge +1, and metals nearby trap the two further electrons. Except in Ga-rich films with no In, such forms nearly always lie over their site's form at +1 in HSE06, even with the Fermi level at the conduction edge."], "atoms": [{"line": "O 1s of atom 126", "is": "the most changed O within 4 Å", "neighbours_(and_how_many_O_each_metal_has)": "Ga at 1.83 Å (4 O), Zn at 1.95 Å (4 O), Zn at 1.96 Å (4 O)", "from_the_defect_Å": 3.17, "in_the_perfect_film": "Ga at 1.91 Å (4 O), Zn at 2.02 Å (4 O), Zn at 2.06 Å (4 O), Zn at 2.17 Å (4 O)", "moved_from_there_Å": 0.21, "initial-state_shift_in_r²SCAN_eV": -0.55, "of_which_the_change_from_the_perfect_film_eV": -0.7, "shift_with_the_hole_eV": {"r²SCAN": -0.55, "LAK": -0.56, "HSE06": -0.57}}, {"line": "Ga 2p of atom 19", "is": "the nearest metal to an H on metal", "neighbours": "O at 1.81, 1.87 and 1.87 Å; H at 1.59 Å; nearest metal Zn at 2.93 Å", "from_the_defect_Å": 1.59, "in_the_perfect_film": "O at 1.81, 1.85, 1.86 and 1.87 Å; nearest metal Zn at 3.02 Å", "moved_from_there_Å": 0.18, "initial-state_shift_in_r²SCAN_eV": -0.33, "of_which_the_change_from_the_perfect_film_eV": 0.01, "shift_with_the_hole_eV": {"r²SCAN": -0.59, "LAK": -0.59, "HSE06": -0.64}}, {"line": "Ga 2p of atom 28", "is": "a metal with a share of the trapped electrons", "neighbours": "O at 1.80 and 1.90 Å; H at 2.14 Å; nearest metal Zn at 2.35 Å", "from_the_defect_Å": 1.85, "in_the_perfect_film": "O at 1.80, 1.83, 1.84 and 1.84 Å; nearest metal Zn at 2.91 Å", "moved_from_there_Å": 1.29, "s_electrons_gained_in_r²SCAN": 0.21, "initial-state_shift_in_r²SCAN_eV": -0.09, "of_which_the_change_from_the_perfect_film_eV": 0.38, "shift_with_the_hole_eV": {"r²SCAN": -0.54, "LAK": -0.55, "HSE06": -0.58}}, {"line": "Zn 2p of atom 66", "is": "a metal with a share of the trapped electrons", "neighbours": "O at 1.92, 2.04 and 2.14 Å; nearest metal Ga at 2.35 Å", "from_the_defect_Å": 2.36, "in_the_perfect_film": "O at 1.90, 1.94, 2.06 and 2.10 Å; nearest metal Ga at 2.81 Å", "moved_from_there_Å": 1.17, "s_electrons_gained_in_r²SCAN": 0.09, "initial-state_shift_in_r²SCAN_eV": 0.47, "of_which_the_change_from_the_perfect_film_eV": 0.38, "shift_with_the_hole_eV": {"r²SCAN": -0.06, "LAK": -0.09, "HSE06": -0.11}}], "other_atoms_within_4_Å": {"columns": "the atom (and its neighbours), its distance from the defect in Å, its initial-state shift in r²SCAN, and the change in that from the perfect film, in eV", "rows": ["Zn 63 (4 O) 2.53 -0.18 -0.08", "O 94 (Ga2Zn2) 2.64 -0.34 -0.14", "O 148 (GaZn2) 2.72 -0.50 0.05", "O 125 (Ga2Zn) 2.73 -0.78 -0.10", "O 82 (Ga2Zn) 2.78 -0.15 -0.17", "O 119 (Ga2Zn) 2.89 -0.34 0.11", "Zn 52 (4 O) 2.99 -0.33 -0.13", "O 115 (Ga3) 3.00 -0.30 -0.46", "O 103 (GaZn2) 3.11 -0.82 -0.51", "O 124 (Ga2Zn) 3.21 -0.65 0.05", "Ga 17 (5 O) 3.38 -0.31 -0.09", "O 80 (Ga2Zn, was Ga2Zn2) 3.48 -0.18 -0.67", "Ga 12 (4 O) 3.52 -0.34 -0.05", "O 158 (GaZn3) 3.60 -0.11 -0.04", "Zn 68 (4 O) 3.63 0.23 -0.16", "Ga 31 (4 O) 3.75 -0.36 0.04", "Zn 56 (5 O) 3.80 -0.48 0.05", "O 99 (Ga2Zn, was Ga2) 3.82 -0.15 0.69", "O 77 (GaZn3) 3.96 0.28 -0.11"]}, "initial-state_shifts_in_r²SCAN_of_the_cell's_89_O": {"mean_change_from_the_perfect_film_of_the_13_within_4_Å_eV": -0.15, "greatest_eV": {"here": 0.82, "at_the_same_sites_in_the_perfect_film": 1.09}, "number_over_+0.8_eV": {"here": 1, "at_the_same_sites_in_the_perfect_film": 2}}, "rough_addition_to_the_shifts_beside_the_defect_if_it_were_alone,_with_no_background_or_free_carriers,_as_a_point_charge_in_the_film's_calculated_static_permittivity_eV": -0.25, "mean_seconds_for_one_hole_on_16_vCPUs,_with_the_last_two_starting_from_r²SCAN's_orbitals": {"the start in PBEsol": 192, "r²SCAN": 283, "LAK": 297, "HSE06": 2429}, "run_times": ["r²SCAN ground state, with core levels and field gradients, in VASP, 2 runs (162 atoms): 347 to 551 s each on 16 vCPUs (AMD EPYC).", "single points with a core hole in r²SCAN, then LAK, then HSE06, in VASP, 4 runs (162 atoms): 2,379 to 4,295 s each on 16 vCPUs (AMD EPYC, Intel Xeon).", "LAK ground state, with core levels and field gradients, in VASP (162 atoms): 597 s on 16 vCPUs (Intel Xeon).", "HSE06 ground state, with core levels and field gradients, in VASP (162 atoms): 2,930 s on 16 vCPUs (Intel Xeon)."]}